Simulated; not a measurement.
{"formula": "Li2AgUCl8", "space_group": "P-1", "property": "orbital make-up of the electronic states", "method": {"name": "r²SCAN+U (U = 1 eV on uranium), with Löwdin's projections of the states", "program": "dft", "known_error": "We haven't tested it with a U on an f shell, and without a U another choice of orbitals often changes a share by 10 to 60% of itself, and typically moves a centre by 0.1 eV, or by 0.3 for an early metal's d and 0.7 for a metal's p."}, "notes": ["The DFT code projects the states on free atoms' orbitals, made orthogonal by Löwdin's method, and our own script averages over energy, so counts and shares are approximate.", "A shell's centre is the mean energy of the middle 80% of its filled states, over all its element's atoms, and its marks are the means around their 10% and 90% points. Its count includes its share of the bonds, so a formally empty shell has one too.", "Energies are from the valence-band top, and states are counted down to −12 eV, or −17 for U 6d and Cl 3p. A shell may have gaps between its marks, so its centre is a mean and needn't be a level. Weight in a distant band can pull a mark far out, and the centre too.", "The U lowers the filled states of the shell that it acts on and raises the empty ones, so these figures depend on its size.", "In reality the 5f states of U are much changed by spin–orbit coupling and by correlation, which are left out, so their figures are only a rough guide.", "The shares of the highest filled and the lowest empty state are means over any states that are degenerate with them. Those within 0.3 eV can differ, since a flatter band nearby can outweigh that state.", "The rest of the states lies in shells that aren't named, such as most elements' outer s, or in no orbital, as between the atoms. Most metals' empty p shells aren't projected on, so their neighbours' counts and shares take in part of that weight.", "The d shell of U is wide enough to take in part of the neighbours' states, so its weight in the filled states can be too high.", "The remaining notes are on the crystal's structure and ground state.", "The ground state's moments on uranium are the spins alone, without the orbital moments that spin–orbit coupling brings. The real moments on uranium, and their order, may be quite different, or they may vanish.", "In our tests on UO₂, CeO₂ and CeF₃, the gap in r²SCAN+U was about 1 to 3 eV too narrow (against the measured gaps in Chen and Kaltsoyannis, J. Phys. Chem. C 126, 11426, 2022; Lukens et al., Chemical Science, 2023; and Itoh et al., Journal of Luminescence, 2009).", "With spin–orbit coupling a gap in r²SCAN+U is usually too narrow, so it needn't be nearer the real one than the gap without.", "r²SCAN+U can choose the wrong magnetic order, or give one to a crystal that really has none."], "caution": "The crystal's structure or ground state is in some doubt; see the notes after the results.", "values": {"filled_shells": {"Ag 4d": {"electrons_per_atom": 9.9, "centre_eV": -1.68, "lower_mark_eV": -3.2, "upper_mark_eV": -0.5}, "U 6d": {"electrons_per_atom": 2.4, "centre_eV": null, "lower_mark_eV": null, "upper_mark_eV": -3.1}, "U 5f": {"electrons_per_atom": 2.6, "centre_eV": -2.12, "lower_mark_eV": -3.1, "upper_mark_eV": -1.4}, "Cl 3p": {"electrons_per_atom": 5.4, "centre_eV": -2.68, "lower_mark_eV": -4.0, "upper_mark_eV": -1.4}}, "shares_within_0.3_eV_of_the_valence_band_top_percent": {"Ag 4d": 49, "Cl 3p": 36, "U 5f": 3, "U 6d": 1, "the rest": 10}, "shares_within_0.3_eV_of_the_conduction_band_bottom_percent": {"U 5f": 74, "Cl 3p": 23, "the rest": 3}, "shares_of_the_highest_filled_state_percent": {"Ag 4d": 48, "Cl 3p": 38, "U 5f": 5, "the rest": 9}, "shares_of_the_lowest_empty_state_percent": {"U 5f": 78, "Cl 3p": 20, "the rest": 2}, "other_spins_edge_below_the_valence_band_top_eV": 0.0, "other_spins_edge_above_the_conduction_band_bottom_eV": 0.51, "top_and_bottom_have_opposite_spins": true}, "structure": {"cell": {"a": 6.388, "b": 6.735, "c": 8.694, "alpha": 70.02, "beta": 86.6, "gamma": 71.88}, "sites": [["Li", "2i", 0.4396, 0.3639, 0.1661], ["Ag", "1a", 0, 0, 0], ["U", "1b", 0, 0, 0.5], ["Cl", "2i", 0.0868, 0.223, 0.6515], ["Cl", "2i", 0.1043, 0.248, 0.2272], ["Cl", "2i", 0.3762, 0.7458, 0.045], ["Cl", "2i", 0.3957, 0.7432, 0.5584]], "relaxed_in": "r²SCAN+U (U = 1 eV on uranium)", "starting_structure": "a calculated one from the Alexandria database"}, "ground_state": {"method": "r²SCAN+U", "program": "dft", "energy_above_hull_meV_per_atom": 45, "magnetic_order": "ferromagnetic", "kind_of_order_is_decided_in_this_method": false}, "notes_on_the_results": {"notes": ["Part of U 6d lies far down, among the s bands, which pull its lower mark down to −15.2 eV, and can pull its centre too, which comes out at −6.00 eV, so neither is given as a value.", "The remaining notes are on the crystal's structure and ground state.", "The magnetic order is undecided, since the lowest states are too close to rank with confidence.", "The electrons with a U may settle in several states, and this is the lowest that a search found in this cell."]}, "run_times": {"this_property": ["r²SCAN+U single point with density of states (12 atoms, 100 k-points, 567-point k-mesh for the density of states, spin-polarised): 52 s on 16 vCPUs (AMD EPYC)."]}}